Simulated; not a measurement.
{"formula": "SnGeSe2", "space_group": "P2_1/m", "property": "band gap under pressure", "method": {"name": "r²SCAN+rVV10, from cells of slightly less and more volume with the shape and atoms relaxed, at 0 K", "program": "dft", "known_error": "In our tests of r²SCAN on nine mostly stiff crystals without moments, the gap's dE/d ln V was on average 1.0 eV from the measured one and its dE/dP 7 meV per GPa, though a soft crystal's error per GPa can be many times that."}, "notes": ["Its molecules, chains or layers are only weakly bound to one another, so the modulus, and any slope per GPa, is rough.", "The slopes leave out spin–orbit coupling, which can change them."], "caution": "Some of these results are doubtful; see the notes after them.", "values": {"gap_slope_with_pressure_meV_per_GPa": null, "gap_slope_with_log_volume_eV": null, "least_direct_gap_slope_with_log_volume_eV": 3.72, "hydrostatic_bulk_modulus_GPa": 26.9}, "structure": {"cell": {"a": 4.562, "b": 3.962, "c": 11.282, "beta": 90.44}, "sites": [["Sn", "2e", 0.1061, 0.25, 0.1223], ["Ge", "2e", 0.3724, 0.25, 0.6207], ["Se", "2e", -0.0072, 0.25, 0.3603], ["Se", "2e", 0.4847, 0.25, 0.8444]], "relaxed_in": "r²SCAN+rVV10", "starting_structure": "a calculated one from the Open Quantum Materials Database"}, "ground_state": {"method": "r²SCAN+rVV10", "program": "dft", "energy_above_hull_meV_per_atom": 29, "band_gap_eV": 0.8, "band_gap_with_spin_orbit_eV": 0.79, "magnetic_order": "none"}, "notes_on_the_results": {"notes": ["With 2% less and more volume (steps of 0.02 in ln V), and the shape and atoms relaxed, the pressure changes by +0.58 and −0.50 GPa, which is a bulk modulus of 26.9 GPa. Each 1% of volume changes a by 0.62%, b by 0.02% and c by 0.36%, and the angles too.", "The r²SCAN+rVV10 gap changes by −55 meV when squeezed and by +64 meV when stretched. Those make no single slope. The squeezed side alone gives a dE/d ln V of 2.76 eV and the stretched side 3.18, and neither counts as a result.", "The least direct gap changes by −74 meV when squeezed and by +75 meV when stretched, so its dE/d ln V is 3.72 eV and its dE/dP is −138.2 meV per GPa.", "The remaining notes are on the crystal's structure and ground state.", "Another structure of this formula, one from the Materials Project in space group Pmc2_1, lies 8 meV per atom below the crystal.", "At its size, the gap in r²SCAN+rVV10 is typically 20 to 40% too narrow, by our tests, and can be under half the real one."]}, "run_times": {"this_property": ["r²SCAN+rVV10 relaxation in a fixed cell, 7 runs (8 atoms, 192 k-points): from 7 s (1 step) to 25 s (7 steps) on 16 vCPUs, summing to 1.9 min.", "r²SCAN+rVV10 single point with band energies, 3 runs (8 atoms, bands at 62 k-points): from 4 s (100 k-points) to 8 s (120 k-points) on 16 vCPUs (AMD EPYC), summing to 19 s.", "Together these used 36 vCPU-minutes."]}}